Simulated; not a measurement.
{"formula": "NH4ScAs2O7", "space_group": "P2_1/c", "property": "point defect", "of": {"defect": "N vacancy"}, "method": {"name": "r²SCAN supercell at one k-point, searched from several starting structures in PBEsol, corrected for its size, and set against HSE06's band edges", "program": "VASP 6.6.1, with our DFT code for the band edges and the permittivity, and pydefect 0.10.1 for the correction", "known_error": "Seven anion vacancies' levels were 0.6 eV from measured ones on average; formation energies were 0.5 eV off for Schottky and Frenkel pairs, nearly all in halides, and a like calculation of neutral oxygen vacancies was 0.8 eV off."}, "notes": ["Charges from +3 to +1 were calculated, in a supercell of 120 atoms whose images lie 9.9 Å apart. There, at one mean-value k-point, away from Γ, VASP relaxed six defect structures with PBEsol, and then, with r²SCAN, the best at each charge that the defect held. A relaxation stops, often at its first step in the second functional, once it is predicted to gain under 4 meV more in the first or 8 meV in the second, and that gain is counted. One that runs out of steps may have up to 50 meV left. The size correction (after Kumagai and Oba) uses a static permittivity of 7.8 to 8.7 by axis.", "The remaining notes are on the crystal's structure and ground state.", "The gap in r²SCAN is typically 20 to 30% too narrow, by our tests."], "caution": "Some of these results are doubtful; see the notes after them.", "structure": {"cell": {"a": 7.826, "b": 10.795, "c": 8.851, "beta": 107.8}, "sites": [["N", "4e", 0.1793, 0.1552, 0.0542], ["H", "4e", 0.1075, 0.1221, 0.1264], ["H", "4e", 0.0989, 0.2122, -0.0314], ["H", "4e", 0.2113, 0.08, -0.0023], ["H", "4e", 0.2967, 0.1964, 0.1214], ["Sc", "4e", 0.238, 0.6055, 0.2591], ["As", "4e", 0.1321, 0.5937, 0.8298], ["As", "4e", 0.4411, 0.6332, 0.6915], ["O", "4e", 0.0054, 0.5153, 0.2749], ["O", "4e", 0.0822, 0.7315, 0.741], ["O", "4e", 0.1467, 0.5964, 0.019], ["O", "4e", 0.306, 0.6121, 0.5075], ["O", "4e", 0.3435, 0.5493, 0.8156], ["O", "4e", 0.3582, 0.0691, 0.776], ["O", "4e", 0.4591, 0.7199, 0.2565]], "relaxed_in": "r²SCAN", "starting_structure": "a measured one from the Crystallography Open Database"}, "values": {"stable_charges": null, "transition_levels": null, "formation_energy_with_fermi_level_at_valence_band_top_eV": null, "formation_energy_with_fermi_level_in_mid_gap_eV": null}, "ground_state": {"method": "r²SCAN", "program": "our DFT code", "energy_above_hull_meV_per_atom": 20, "magnetic_order": "none"}, "notes_on_the_results": {"notes": ["The perfect crystal gains by a distortion that a defect or a carrier set off in another calculation, so it is probably unstable at 0 K, and these numbers are for the undistorted form.", "The band edges are HSE06's, by our DFT code, 5.9 eV apart. Aligned by the mean electrostatic potential, HSE06's valence-band top lies 0.80 eV below r²SCAN's, and its conduction-band bottom 0.44 eV above r²SCAN's, whose gap is 4.64 eV with the supercell's settings. Unless it is said below, a deep level stays put while those edges move, so its depth changes by that edge's shift.", "The defect's levels aren't settled, since at a charge of +3 the whole cell rearranged. Started from the same rearrangement, the perfect supercell gains nothing that matters in PBEsol, so the rearrangement is the defect's own, and reaches too far for this cell.", "The study goes on without counting those runs of the defect, so none of the numbers below is settled. That leaves no calculated state at a charge of +3, though one there may be stable. It may lie far lower, so any formation energy below may be far too high, and any charge beyond those that were calculated is a guess. As the Fermi level rises through the gap, the defect's charge goes from +1 to 0. (+1/0) lies 3.59 eV above the valence-band top and 2.30 eV below the conduction-band bottom: its electron traps itself on and around one As (one with 4 O neighbours). That comes from the closed shell's own orbital, counted from the band edge, which avoids the self-interaction that spreads such a carrier. This level moves with that edge, so HSE06's shift is no part of its depth. In our tests an electron that spreads this far over its neighbours came out up to 1 eV deeper than in HSE06, where that charge often wasn't stable.", "At a charge of +1, its 4 nearest H (at first 1.03 Å away) move by up to 0.9 Å outwards and 0.7 Å inwards. At a charge of 0 the defect has the trapped electron. 30% of its orbital is on one As, with 54% in all on three O nearby. The As's 4 bonds to O, of 1.63 to 1.77 Å, lengthen by between 0.05 and 0.25 Å. At one O, the angle between its two bonds closes from 157° to 127°.", "Formation energy, not settled: 2.68 eV with the Fermi level in mid-gap (−0.26 eV at the valence-band top and 3.33 eV at the conduction-band bottom), with a chemical potential, counted from the element at 0 K, of 0.00 eV for N, in equilibrium with solid As₂O₃ from the Materials Project, solid H₂O from the Materials Project, solid Sc(OH)₃ from the Materials Project and solid ScAsO₄·H₂O (structure by analogy). By these energies the crystal can't form from H₂, N₂ and O₂ at 1000 K and 1 bar (−0.71 eV for H, −1.03 eV for N and −1.10 eV for O), so, of the growths that its competing phases allow, the one that needs the least of those gases is taken, whether or not it is the best. Where the energy is below zero, the defect would form until it had moved the Fermi level. These energies put the crystal 19 meV per atom above its competing phases of other formulas, which is within the functional's error, so it is taken as level with them, which narrows the chemical potentials' range or fixes them.", "At a charge of 0 the defect can capture a hole from the valence-band top, which frees 3.59 eV. Its luminescence isn't settled, since its levels aren't, so these numbers are only for information. The atoms then move, by 6.4 amu^½ Å in mass-weighted distance, and give 2.32 eV to phonons, so the emission peaks at 1.28 eV. Of that relaxation, 0.37 eV is the correction for the cell's size, mostly for the ions' polarisation beyond it. The motion and its forces are only those within the cell. By the forces that set off that motion, the phonons' mean energy is 66 meV, and so the Huang–Rhys factor is 35. That makes the band 0.92 eV wide at half its height in the cold, and 1.00 eV at 300 K. The two states' parabolas cross 0.18 eV up, which is the classical barrier to capture without light. Any error in HSE06's gap passes into these energies.", "At a charge of +3 and +1 at least one starting structure didn't settle, or rearranged the whole cell, and is left out. No run was made at a negative charge, since the search stops where PBEsol shows no level of the defect's own for more electrons, so such a state isn't ruled out.", "These further numbers aren't settled. A state at a charge of +3 isn't counted, since the whole cell rearranged. If it is counted, then by r²SCAN's own states, at +3 and +1, without the trapped one, (+3/+1) lies 2.56 eV above the valence-band top.", "The remaining notes are on the crystal's structure and ground state.", "Learned potentials relaxed some other structures of this formula and put them higher, and DFT didn't calculate them, so one may still be lower."]}, "run_times": {"this_property": ["Our DFT code, r²SCAN single point, 2 runs (60 atoms): 6 s (16 k-points) and 25 s (60 k-points) on 16 vCPUs.", "Our DFT code, HSE06 single point (60 atoms, 8 k-points): 3.4 min on 32 vCPUs (Intel Xeon).", "Our DFT code, r²SCAN single point with band energies (60 atoms, 36 k-points, bands at 4 k-points): 23 s on 16 vCPUs (Intel Xeon).", "Our DFT code, r²SCAN DFPT Γ-point phonons, permittivity and Born charges with their ground state (60 atoms, 16 k-points, further k-points of its own for the field's response): 6.0 min on 16 vCPUs (Intel Xeon).", "pydefect, finite-size charge corrections, 18 runs: 2 to 6 s each on 4 vCPUs, summing to 55 s.", "Its runs, timed or not, include those on the perfect crystal, and any on an element, but not those behind its hull of competing phases."]}}